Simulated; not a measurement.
{"formula": "La6CuAg5", "space_group": "Cmmm", "property": "electric field gradients and quadrupole couplings", "method": {"name": "r²SCAN", "program": "dft", "known_error": "In our tests on 74 crystals, 83 quadrupole couplings of various elements lay typically 10% from the measured ones, and within 25% four times in five, though small ones can be far off."}, "notes": ["The gradients are for atoms at rest. Vzz is the tensor's principal value of largest size. A coupling is the size of eQVzz/h, for the isotope's tabulated quadrupole moment Q (Stone, IAEA, INDC(NDS)-0833, 2021). A site's number counts its element's sites in the structure's order."], "caution": "Some of these results are doubtful; see the notes after them.", "values": {"sites": {"La1": {"Vzz_1e21_V_per_m2": -0.96, "asymmetry": 0.46, "isotope": "139La", "quadrupole_coupling_size_MHz": 4.76, "highest_NQR_line_MHz": 0.998}, "La2": {"Vzz_1e21_V_per_m2": null}, "Cu": {"Vzz_1e21_V_per_m2": -0.4, "asymmetry": 0.23, "Vzz_axis": "along a", "isotope": "63Cu", "quadrupole_coupling_size_MHz": 2.13, "highest_NQR_line_MHz": 1.08}, "Ag1": {"Vzz_1e21_V_per_m2": 1.94, "asymmetry": 0.42}, "Ag2": {"Vzz_1e21_V_per_m2": -0.66, "asymmetry": 0.9}, "Ag3": {"Vzz_1e21_V_per_m2": 0.99, "asymmetry": 0.3}}}, "structure": {"cell": {"a": 5.351, "b": 16.078, "c": 7.582}, "sites": [["La", "4k", 0, 0, 0.2395], ["La", "8n", 0, 0.3383, 0.2466], ["Cu", "2b", 0.5, 0, 0], ["Ag", "2c", 0.5, 0, 0.5], ["Ag", "4i", 0, 0.1721, 0], ["Ag", "4j", 0, 0.1695, 0.5]], "relaxed_in": "r²SCAN", "starting_structure": "a calculated one from the Alexandria database"}, "ground_state": {"method": "r²SCAN", "program": "dft", "energy_above_hull_meV_per_atom": 21, "magnetic_order": "none"}, "notes_on_the_results": {"notes": ["In 10²¹ V/m², Vzz comes out as +0.53 (asymmetry 0.46) at La2. That isn't given as a value, since it changes much with the k-points.", "At Cu, a coarser mesh of k-points changes the gradient by 15%.", "By Löwdin's projections, Cu's d orbitals hold 9.70 electrons, and dxy + dx²−y² − (dxz + dyz)/2 − dz² is 0.00, with z along the axis of Vzz. These counts move charge from anions to cations, so they compare only between sites with like neighbours, and to about 0.03 electron. A positive imbalance makes Vzz more positive, but uneven p orbitals, which aren't counted, often outweigh it.", "At La1, Ag1, Ag2 and Ag3, a coarser mesh of k-points may change the gradient by up to a quarter, or by 0.04 × 10²¹ V/m² where it is small.", "Where the asymmetry is near 1, Vzz's sign and axis say little."]}, "run_times": {"this_property": ["r²SCAN single point with electric field gradients, 2 runs (12 atoms): 13 s (270 k-points) and 23 s (560 k-points) on 16 vCPUs (AMD EPYC).", "r²SCAN single point (12 atoms, 270 k-points): 23 s on 16 vCPUs (AMD EPYC).", "Together these used 16 vCPU-minutes."]}}